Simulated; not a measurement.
{"formula": "Fe7Nb(PO4)12", "space_group": "P1", "property": "magnetic ground state among collinear orders", "method": {"name": "r²SCAN+U (U = 2.5 eV on Fe)", "program": "dft", "known_error": "On oxides and halides with a U in our tests, it told rightly whether a magnet has a net moment or is an antiferromagnet in 158 of 184, missed measured ordered moments by 0.3 μB on average, and gave an order to 10 of 11 that really have none. Its competing phases and elements may have used any of our builds. Put on one zero, their energies agreed within 0.13 meV per atom in nine of ten, but about one magnetic run in fifty ended in another state."}, "notes": ["The moments are spins alone, and a site's is that within a sphere whose radius is about 0.4 of its atom's shortest bond.", "A label such as Fe1 counts that element's sites, in the structure's order.", "The polarisation is averaged over about 0.1 eV.", "Moments that are too large can reverse the polarisation's sign, as they do in iron."], "caution": "Some of these results are doubtful; see the notes after them.", "values": {"magnetic_order": "ferrimagnetic", "kind_of_order_is_decided_in_this_method": false, "net_moment_μB_per_formula_unit": 3.31, "magnetisation_T": 0.044, "site_moments_μB": {"Fe1": 3.99, "Fe2": 3.97, "Fe3": -4.01, "Fe4": -4.02, "Fe5": 4.0, "Fe6": 4.02, "Fe7": -3.79, "O1": -0.07, "O2": -0.33, "O5": -0.04, "O6": -0.05, "O8": 0.04, "O10": -0.07, "O11": -0.15, "O12": 0.06, "O13": -0.4, "O14": -0.24, "O15": 0.3, "O16": 0.34, "O17": 0.13, "O18": 0.19, "O19": -0.28, "O20": -0.3, "O22": -0.31, "O23": -0.27, "O24": -0.08, "O27": 0.23, "O28": 0.28, "O29": 0.31, "O30": 0.23, "O31": -0.29, "O32": -0.23, "O33": -0.23, "O34": 0.17, "O35": -0.32, "O36": 0.25, "O39": -0.21, "O40": -0.04, "O41": -0.16, "O42": -0.06, "O43": 0.11, "O46": 0.23, "O47": 0.1, "O48": 0.11}, "spin_polarisation_at_fermi_level_percent": 42, "list_of_orders": [{"order": "the ground state's order (spins opposed in none of the Fe1–Fe2 pairs at 4.70 Å, none of the Fe3–Fe4 pairs at 4.78 Å, none of the Fe5–Fe6 pairs at 4.86 Å, all of the Fe5–Fe7 pairs at 5.02 Å and none of the Fe1–Fe6 pairs at 5.24 Å)", "energy_meV_per_magnetic_atom": -55}, {"order": "spins opposed in none of the Fe1–Fe2 pairs at 4.70 Å, none of the Fe3–Fe4 pairs at 4.78 Å, none of the Fe5–Fe6 pairs at 4.86 Å, all of the Fe5–Fe7 pairs at 5.02 Å and all of the Fe1–Fe6 pairs at 5.24 Å", "energy_meV_per_magnetic_atom": -51}, {"order": "spins opposed in all of the Fe1–Fe2 pairs at 4.70 Å, all of the Fe3–Fe4 pairs at 4.78 Å, none of the Fe5–Fe6 pairs at 4.86 Å, all of the Fe5–Fe7 pairs at 5.02 Å and all of the Fe1–Fe6 pairs at 5.24 Å", "energy_meV_per_magnetic_atom": -35}, {"order": "parallel spins", "energy_meV_per_magnetic_atom": 0}]}, "structure": {"cell": {"a": 8.512, "b": 8.646, "c": 11.984, "alpha": 89.64, "beta": 90.32, "gamma": 90.1}, "sites": [["Fe", "1a", 0, 0, 0], ["Fe", "1a", 0.0061, 0.4393, 0.7676], ["Fe", "1a", 0.5072, 0.498, 0.9955], ["Fe", "1a", 0.5052, 0.9444, 0.7575], ["Fe", "1a", 0.5035, 0.4445, 0.49], ["Fe", "1a", 0.5009, 0.9886, 0.2546], ["Fe", "1a", 1.0023, 0.5015, 0.2707], ["Nb", "1a", 1.0029, 0.9368, 0.4992], ["P", "1a", 0.1405, 0.3536, 0.0294], ["P", "1a", 0.142, 0.0924, 0.7394], ["P", "1a", 0.215, 0.2201, 0.379], ["P", "1a", 0.2825, 0.7151, 0.373], ["P", "1a", 0.3562, 0.8595, 0.0169], ["P", "1a", 0.3643, 0.5715, 0.7278], ["P", "1a", 0.637, 0.0791, 0.5203], ["P", "1a", 0.6554, 0.3583, 0.2329], ["P", "1a", 0.7186, 0.2171, 0.8837], ["P", "1a", 0.7911, 0.7214, 0.8703], ["P", "1a", 0.8615, 0.574, 0.5258], ["P", "1a", 0.8627, 0.8475, 0.2331], ["O", "1a", 0.0455, 0.0444, 0.8397], ["O", "1a", 0.0546, 0.4696, 0.1048], ["O", "1a", 0.1122, 0.3928, 0.9082], ["O", "1a", 0.1029, 0.9817, 0.6413], ["O", "1a", 0.1053, 0.185, 0.0568], ["O", "1a", 0.1011, 0.2555, 0.7005], ["O", "1a", 0.0786, 0.1356, 0.4364], ["O", "1a", 0.1555, 0.3395, 0.2966], ["O", "1a", 0.1902, 0.8358, 0.4417], ["O", "1a", 0.1814, 0.8612, -0.0124], ["O", "1a", 0.1878, 0.558, 0.7057], ["O", "1a", 0.1721, 0.6498, 0.2823], ["O", "1a", 0.3139, 0.384, 0.0616], ["O", "1a", 0.3179, 0.0818, 0.7651], ["O", "1a", 0.3177, 0.1052, 0.3175], ["O", "1a", 0.3207, 0.29, 0.4701], ["O", "1a", 0.3419, 0.5952, 0.4556], ["O", "1a", 0.4178, 0.7915, 0.3115], ["O", "1a", 0.4049, 0.6926, 0.0429], ["O", "1a", 0.4009, 0.7438, 0.7142], ["O", "1a", 0.3917, 0.9659, 0.1142], ["O", "1a", 0.4036, 0.5189, 0.8472], ["O", "1a", 0.4513, 0.9135, 0.9155], ["O", "1a", 0.463, 0.4714, 0.6512], ["O", "1a", 0.5278, 0.9949, 0.5995], ["O", "1a", 0.6197, 0.4616, 0.1333], ["O", "1a", 0.562, 0.4173, 0.3326], ["O", "1a", 0.5988, 0.0255, 0.4019], ["O", "1a", 0.6024, 0.1914, 0.2116], ["O", "1a", 0.6249, 0.2544, 0.5243], ["O", "1a", 0.5762, 0.2913, 0.9406], ["O", "1a", 0.6618, 0.1036, 0.7953], ["O", "1a", 0.6868, 0.6059, 0.9307], ["O", "1a", 0.6877, 0.5859, 0.4971], ["O", "1a", 0.6953, 0.8057, 0.7786], ["O", "1a", 0.6941, 0.8868, 0.1997], ["O", "1a", 0.8094, 0.0371, 0.5471], ["O", "1a", 0.8332, 0.3531, 0.2557], ["O", "1a", 0.8063, 0.1348, 0.9798], ["O", "1a", 0.8192, 0.3384, 0.8265], ["O", "1a", 0.8476, 0.8387, 0.9562], ["O", "1a", 0.932, 0.6432, 0.8175], ["O", "1a", 0.8629, 0.6681, 0.2297], ["O", "1a", 0.9232, 0.7377, 0.553], ["O", "1a", 0.9001, 0.8956, 0.3538], ["O", "1a", 0.8861, 0.4664, 0.6253], ["O", "1a", 0.9613, 0.5067, 0.4318], ["O", "1a", 0.9768, 0.9272, 0.1554]], "relaxed_in": "r²SCAN+U (U = 2.5 eV on Fe)", "starting_structure": "a calculated one from the Materials Project"}, "ground_state": {"method": "r²SCAN+U", "program": "dft", "energy_above_hull_meV_per_atom": 155}, "notes_on_the_results": {"notes": ["By their coarse meshes of k-points, the list's energies can be several meV off.", "The crystal's relaxation moved far from the starting structure.", "The magnetic order is undecided, since the lowest states are too close to rank with confidence. One of them has opposed spins and no net moment, and the values are for another. Spins are parallel out to 4.86 Å, and opposed in all of the Fe5–Fe7 pairs at 5.02 Å and in all of the Fe2–Fe3 pairs at 5.08 Å.", "This is the lowest state found from 62 collinear starts. The list's distances and energies, per Fe, are from rougher runs with fewer k-points, on one structure close to the final one. With the two compared states relaxed and with the full k-points, this state lies 8.0 meV per Fe below parallel spins. The list leaves out further states, from −25 up.", "The electrons with a U may settle in several states, and this is the lowest that a search found in this cell.", "It isn't a half-metal: the majority spin has a gap of 0.06 eV, but the Fermi level lies 0.14 eV below it.", "The crystal comes out as a metal with its U, which suits insulators: a U favours moments, and an order of charges or orbitals that would open a gap can be missed."]}}